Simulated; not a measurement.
{"formula": "NaLiB4O7", "space_group": "Fdd2", "property": "Pockels effect", "method": {"name": "r²SCAN perturbation theory for χ⁽²⁾, the Raman tensors, the Born charges and the vibrations at Γ, in a clamped cell at 0 K and at low optical frequency", "program": "The DFT code, with our own scripts for combining those by Veithen, Gonze and Ghosez's formula", "known_error": "In our tests on ten bulk crystals with gaps over 1.5 eV in r²SCAN, a main entry was typically 16% from the measured one and 0.6 to 1.3 times it, but three or four times off against films of AlN and GaN, and other entries were rougher."}, "notes": ["r is in Voigt's notation, with x, y and z along a, b and c. Symmetry gives the entries that aren't listed, and all change sign in the inverted crystal.", "Each largest value is over all polarisations of the light and directions of the field. The field's sense, which isn't given, is the one that makes r positive, and its parts' signs follow that.", "A field E changes the refractive index n by −n³rE/2.", "The remaining notes are on the crystal's structure and ground state.", "The gap in r²SCAN is typically 20 to 30% too narrow, by our tests."], "values": {"largest_r_pm_per_V": 0.74, "largest_n3r_pm_per_V": 3.05, "largest_n3r_over_the_permittivity_along_the_field_pm_per_V": 0.51, "of_the_largest_r": {"light_polarised": "along b", "field": "along c", "electrons_part_pm_per_V": 0.06, "ions_part_pm_per_V": 0.69, "clamped_permittivity_along_the_field": 5.99, "vibrations_that_give_most": [{"frequency_cm-1": 134, "part_pm_per_V": 0.72, "kinetic_energy": "70% on Na and 22% on O"}]}, "r_pm_per_V": {"r23": 0.74, "r51": 0.6, "r42": 0.56, "r33": -0.3, "r13": 0.26}, "electrons_parts_pm_per_V": {"r23": 0.06, "r51": 0.15, "r42": 0.06, "r33": -0.24, "r13": 0.14}, "ions_parts_pm_per_V": {"r23": 0.69, "r51": 0.44, "r42": 0.5, "r33": -0.05, "r13": 0.12}, "refractive_indices_for_light_polarised": {"along a": 1.599, "along b": 1.6, "along c": 1.544}}, "structure": {"cell": {"a": 13.223, "b": 14.228, "c": 10.164}, "sites": [["Na", "16b", 0.098, 0.2397, 0], ["Li", "16b", 0.0021, 0.3688, 0.753], ["B", "16b", 0.0349, 0.4235, 0.4691], ["B", "16b", 0.0445, 0.1204, 0.5681], ["B", "16b", 0.0873, 0.4741, 0.9506], ["B", "16b", 0.1226, 0.2939, 0.3366], ["O", "8a", 0, 0, 0.3668], ["O", "8a", 0, 0, 0.8852], ["O", "16b", 0.0394, 0.095, 0.0755], ["O", "16b", 0.0438, 0.3343, 0.3998], ["O", "16b", 0.0553, 0.3941, 0.0369], ["O", "16b", 0.0716, 0.2012, 0.6288], ["O", "16b", 0.1168, 0.0549, 0.5364], ["O", "16b", 0.1179, 0.2046, 0.2847]], "relaxed_in": "r²SCAN", "starting_structure": "a calculated one from the Materials Project"}, "ground_state": {"method": "r²SCAN", "program": "dft", "energy_above_hull_meV_per_atom": 0, "magnetic_order": "none"}, "notes_on_the_results": {"notes": ["The electrons' response keeps r²SCAN's own gap, which is about 6.7 eV on its k-mesh, though a mesh can miss the band edges. The cell is clamped, as above its acoustic resonances, so the part that a piezoelectric strain adds is left out.", "The product n³r is largest for about the same light and field as r.", "The ratio of n³r to the clamped permittivity along the field is largest for about the same light and field as r."]}, "run_times": {"this_property": ["r²SCAN DFPT Raman tensors and χ⁽²⁾ with their ground state (52 atoms, 2×2×2 k-mesh, 3×3×3 k-mesh for the density and further k-points of its own for the field's response): 1.8 min on 16 vCPUs (Intel Xeon).", "r²SCAN DFPT Γ-point phonons, permittivity and Born charges with their ground state (52 atoms, 3×3×3 k-mesh, further k-points of its own for the field's response): 5.2 min on 16 vCPUs (Intel Xeon).", "Together these used 1.8 vCPU-hours."]}}